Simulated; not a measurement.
{"series": "Ions by the loss of Br from PBr2X, in the gas", "what_changes": "the ligand X", "about": "These values are gathered from the members' own records, and the series may have further members that aren't given here. A pair of members is compared in the methods that have both. The methods disagree on it if two put it in opposite orders, each by more than any stated margin, and it's otherwise too close to tell if one is within that margin. Signs are counted likewise. A percentage is null where the mean size is within the margin. Agreement between methods doesn't show that they're right.", "quantities": [{"quantity": "the threshold at 0 K of dissociative attachment, with the electron on what is lost, in eV", "methods_and_checks": ["A threshold is the least energy that an electron has to bring for the parts at rest, with no barrier or resonance calculated, and a negative one means that the step gives out energy. Single points in PySCF, in a triple-zeta basis with diffuse functions (quadruple zeta for CCSD(T)), on ωB97X-D3(BJ) structures, with a shared spin–orbit shift and, unless the value is vertical, zero-point energy. A member may never have been made. Each ion has the lowest form that any start reached. Other isomers weren't searched for, and may lie lower. Thresholds of attachment aren't checked against measurements."], "members": [{"member": "e⁻ + PHBr2 → PHBr + Br⁻ (X = H)", "ωB97M-V": -0.59, "PBE0-D3(BJ)": -0.58, "r²SCAN-D4": -0.66, "B2GP-PLYP-D3(BJ)": -0.62, "CCSD(T)": -0.65}, {"member": "e⁻ + PFBr2 → PFBr + Br⁻ (X = F)", "ωB97M-V": -0.49, "PBE0-D3(BJ)": -0.49, "r²SCAN-D4": -0.53, "B2GP-PLYP-D3(BJ)": -0.53, "CCSD(T)": -0.55}, {"member": "e⁻ + PClBr2 → PClBr + Br⁻ (X = Cl)", "ωB97M-V": -0.67, "PBE0-D3(BJ)": -0.67, "r²SCAN-D4": -0.73, "B2GP-PLYP-D3(BJ)": -0.69, "CCSD(T)": -0.73}, {"member": "e⁻ + PBr3 → PBr2 + Br⁻ (X = Br)", "ωB97M-V": -0.7, "PBE0-D3(BJ)": -0.69, "r²SCAN-D4": -0.76, "B2GP-PLYP-D3(BJ)": -0.71, "CCSD(T)": -0.75}], "agreement": {"margin": 0.05, "all methods": {"on_each_member's_sign": {"agree": 4, "disagree": 0}, "on_each_pair's_order": {"agree": 5, "disagree": 0, "too_close_to_tell": 1}}, "PBE0-D3(BJ) against ωB97M-V": {"on_each_member's_sign": {"agree": 4, "disagree": 0}, "on_each_pair's_order": {"agree": 5, "disagree": 0, "too_close_to_tell": 1}, "mean_difference": 0.005, "mean_absolute_difference_as_percent_of_the_mean_size": 0.8, "mean_absolute_difference_in_changes_between_members_as_percent_of_their_mean_size": 5.6}, "r²SCAN-D4 against ωB97M-V": {"on_each_member's_sign": {"agree": 4, "disagree": 0}, "on_each_pair's_order": {"agree": 5, "disagree": 0, "too_close_to_tell": 1}, "mean_difference": -0.0575, "mean_absolute_difference_as_percent_of_the_mean_size": 9.4, "mean_absolute_difference_in_changes_between_members_as_percent_of_their_mean_size": 12.7}, "B2GP-PLYP-D3(BJ) against ωB97M-V": {"on_each_member's_sign": {"agree": 4, "disagree": 0}, "on_each_pair's_order": {"agree": 5, "disagree": 0, "too_close_to_tell": 1}, "mean_difference": -0.025, "mean_absolute_difference_as_percent_of_the_mean_size": 4.1, "mean_absolute_difference_in_changes_between_members_as_percent_of_their_mean_size": 14.1}, "CCSD(T) against ωB97M-V": {"on_each_member's_sign": {"agree": 4, "disagree": 0}, "on_each_pair's_order": {"agree": 5, "disagree": 0, "too_close_to_tell": 1}, "mean_difference": -0.0575, "mean_absolute_difference_as_percent_of_the_mean_size": 9.4, "mean_absolute_difference_in_changes_between_members_as_percent_of_their_mean_size": 4.2}}}, {"quantity": "the threshold at 0 K of dissociative ionisation, in eV", "methods_and_checks": ["A threshold is the least energy that an electron has to bring for the parts at rest, with no barrier or resonance calculated, and a negative one means that the step gives out energy. Single points in PySCF, in a triple-zeta basis with diffuse functions (quadruple zeta for CCSD(T)), on ωB97X-D3(BJ) structures, with a shared spin–orbit shift and, unless the value is vertical, zero-point energy. A member may never have been made. Each ion has the lowest form that any start reached. Other isomers weren't searched for, and may lie lower. The check that follows covers only the members that are marked as within it. On 16 measured thresholds of dissociative ionisation (of halomethanes, three hydrides and three carbonyls), ωB97M-V is off by a mean of 0.25 eV (2.1%), which passes the limit of 3% that was set beforehand, as do its trends."], "members": [{"member": "e⁻ + PHBr2 → PHBr⁺ + Br + 2 e⁻ (X = H)", "ωB97M-V": 11.48, "PBE0-D3(BJ)": 11.72, "r²SCAN-D4": 11.76, "B2GP-PLYP-D3(BJ)": 11.52, "CCSD(T)": 11.5}, {"member": "e⁻ + PFBr2 → PFBr⁺ + Br + 2 e⁻ (X = F)", "ωB97M-V": 11.24, "PBE0-D3(BJ)": 11.48, "r²SCAN-D4": 11.5, "B2GP-PLYP-D3(BJ)": 11.3, "CCSD(T)": 11.29}, {"member": "e⁻ + PBr3 → PBr2⁺ + Br + 2 e⁻ (X = Br)", "ωB97M-V": 10.9, "PBE0-D3(BJ)": 11.06, "r²SCAN-D4": 11.04, "B2GP-PLYP-D3(BJ)": 10.92, "CCSD(T)": 10.92}], "agreement": {"margin": 0.05, "all methods": {"on_each_member's_sign": {"agree": 3, "disagree": 0}, "on_each_pair's_order": {"agree": 3, "disagree": 0}}, "PBE0-D3(BJ) against ωB97M-V": {"on_each_member's_sign": {"agree": 3, "disagree": 0}, "on_each_pair's_order": {"agree": 3, "disagree": 0}, "mean_difference": 0.213, "mean_absolute_difference_as_percent_of_the_mean_size": 1.9, "mean_absolute_difference_in_changes_between_members_as_percent_of_their_mean_size": 13.8}, "r²SCAN-D4 against ωB97M-V": {"on_each_member's_sign": {"agree": 3, "disagree": 0}, "on_each_pair's_order": {"agree": 3, "disagree": 0}, "mean_difference": 0.227, "mean_absolute_difference_as_percent_of_the_mean_size": 2.0, "mean_absolute_difference_in_changes_between_members_as_percent_of_their_mean_size": 24.1}, "B2GP-PLYP-D3(BJ) against ωB97M-V": {"on_each_member's_sign": {"agree": 3, "disagree": 0}, "on_each_pair's_order": {"agree": 3, "disagree": 0}, "mean_difference": 0.04, "mean_absolute_difference_as_percent_of_the_mean_size": 0.4, "mean_absolute_difference_in_changes_between_members_as_percent_of_their_mean_size": 6.9}, "CCSD(T) against ωB97M-V": {"on_each_member's_sign": {"agree": 3, "disagree": 0}, "on_each_pair's_order": {"agree": 3, "disagree": 0}, "mean_difference": 0.03, "mean_absolute_difference_as_percent_of_the_mean_size": 0.3, "mean_absolute_difference_in_changes_between_members_as_percent_of_their_mean_size": 5.2}}}, {"quantity": "the threshold at 0 K of dissociative attachment, with the electron on what remains, in eV", "methods_and_checks": ["A threshold is the least energy that an electron has to bring for the parts at rest, with no barrier or resonance calculated, and a negative one means that the step gives out energy. Single points in PySCF, in a triple-zeta basis with diffuse functions (quadruple zeta for CCSD(T)), on ωB97X-D3(BJ) structures, with a shared spin–orbit shift and, unless the value is vertical, zero-point energy. A member may never have been made. Each ion has the lowest form that any start reached. Other isomers weren't searched for, and may lie lower. Thresholds of attachment aren't checked against measurements."], "members": [{"member": "e⁻ + PHBr2 → PHBr⁻ + Br (X = H)", "ωB97M-V": 1.06, "PBE0-D3(BJ)": 1.23, "r²SCAN-D4": 1.25, "B2GP-PLYP-D3(BJ)": 1.13, "CCSD(T)": 1.02}, {"member": "e⁻ + PFBr2 → PFBr⁻ + Br (X = F)", "ωB97M-V": 1.38, "PBE0-D3(BJ)": 1.55, "r²SCAN-D4": 1.64, "B2GP-PLYP-D3(BJ)": 1.44, "CCSD(T)": 1.35}, {"member": "e⁻ + PBr3 → PBr2⁻ + Br (X = Br)", "ωB97M-V": 0.69, "PBE0-D3(BJ)": 0.88, "r²SCAN-D4": 0.95, "B2GP-PLYP-D3(BJ)": 0.78, "CCSD(T)": 0.64}], "agreement": {"margin": 0.05, "all methods": {"on_each_member's_sign": {"agree": 3, "disagree": 0}, "on_each_pair's_order": {"agree": 3, "disagree": 0}}, "PBE0-D3(BJ) against ωB97M-V": {"on_each_member's_sign": {"agree": 3, "disagree": 0}, "on_each_pair's_order": {"agree": 3, "disagree": 0}, "mean_difference": 0.177, "mean_absolute_difference_as_percent_of_the_mean_size": 16.9, "mean_absolute_difference_in_changes_between_members_as_percent_of_their_mean_size": 2.9}, "r²SCAN-D4 against ωB97M-V": {"on_each_member's_sign": {"agree": 3, "disagree": 0}, "on_each_pair's_order": {"agree": 3, "disagree": 0}, "mean_difference": 0.237, "mean_absolute_difference_as_percent_of_the_mean_size": 22.7, "mean_absolute_difference_in_changes_between_members_as_percent_of_their_mean_size": 10.1}, "B2GP-PLYP-D3(BJ) against ωB97M-V": {"on_each_member's_sign": {"agree": 3, "disagree": 0}, "on_each_pair's_order": {"agree": 3, "disagree": 0}, "mean_difference": 0.0733, "mean_absolute_difference_as_percent_of_the_mean_size": 7.0, "mean_absolute_difference_in_changes_between_members_as_percent_of_their_mean_size": 4.3}, "CCSD(T) against ωB97M-V": {"on_each_member's_sign": {"agree": 3, "disagree": 0}, "on_each_pair's_order": {"agree": 3, "disagree": 0}, "mean_difference": -0.04, "mean_absolute_difference_as_percent_of_the_mean_size": 3.8, "mean_absolute_difference_in_changes_between_members_as_percent_of_their_mean_size": 2.9}}}]}